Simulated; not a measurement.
{"material": "amorphous SiO₂/largely crystalline HfO₂ with an oxide layer of 50% W and 50% Zr, at 10.9×10¹⁴ cations/cm²", "family": "thinner and thicker dipole layers between amorphous silica and largely crystalline hafnia", "design": {"dopant": "Zr", "codopant": "W", "share": 50, "cations": 12}, "added_cations_1e14_per_cm2": {"W": 5.44, "Zr": 5.44}, "method": "Learned potentials made this structure. NEP89 quenched the two films, and PET-MAD relaxed them, and then, with every mass set to 25 u, melted the middle of the stack at 5000 K, held it at 3200 K for 4.5 ps, cooled it to 1400 K in 9 ps and then to 100 K, and relaxed it. r²SCAN at 500 eV (PAW, Γ point, dipole correction) then relaxed it for up to 12 steps, towards 0.12 eV/Å. Atoms tagged 0 stayed where the potentials put them, and those tagged 2 moved as one body. The undoped stacks' and crystalline oxides' values were calculated beforehand in the DFT code, with the same PAW files. A threshold shift is the vacuum step of a blank, which is the same stack with a layer of HfO₂, less this stack's. The blank's layer has as many cations as this one. What HSE06 adds to the blank is taken from a blank with eight. No cell was tested for whether bonds still join the silica to the hafnia.", "check_against_measurements": "At this dose the method failed its check. With La, Al and Y, mean shifts from the blank were 0.37 V off, where predicting no shift gives 0.29, though the three came out in the measured order. From the stack with no layer, which wasn't the check's zero, they were 0.20 V off. The measured values were interpolated or scaled from other doses, and the other elements and quantities are unchecked at this one. No measured shift was compared for W. No measured shift was compared for Zr.", "limits": "There is no silicon channel, gate metal or fixed charge, and the layer was put at the interface by hand. The potentials have no explicit long-range electrostatics. PET-MAD's energies favour large dipoles more than r²SCAN's do, so it probably exaggerates differences between layers. The slab's free faces can set its gap. The melt's height is fixed by an assumed volume for each oxide, which the added thickness mostly repeats.", "note": "This is one small glass. Its step scatters from glass to glass by 0.6 to 1.2 V, depending on the layer, so only the mean of many is a prediction. A state's shares are as the DFT code divides it among the atoms, and another division would give other shares.", "zero_of_the_shifts": "The blank only adds HfO₂ to HfO₂, which should shift nothing, yet its vacuum step lies 0.41 ± 0.05 V from that of the stack with no layer, for an unknown cause. So the zero of these shifts is unsure by about that much, and those from the blank were mostly more negative than the measured ones. This layer's mean shift is negative from the blank and positive from the stack with no layer, so the calculation doesn't show which way it moves a threshold.", "threshold_shift_of_all_cells_V": {"mean": -0.16, "standard_error": 0.068, "cells": 128, "mean_from_the_stack_with_no_layer": 0.25}, "r2SCAN": {"vacuum_step_hafnia_less_silica_eV": -1.505, "slab_gap_eV": 2.844, "highest_filled_state_shares": {"Si": 0.03, "O": 0.96, "Hf": 0.0, "W": 0.0, "Zr": 0.01}, "lowest_empty_state_shares": {"Si": 0.0, "O": 0.34, "Hf": 0.02, "W": 0.6, "Zr": 0.04}, "threshold_shift_V": 0.052, "largest_force_left_eV_per_angstrom": 0.11, "dopants": {"W": {"effective_coordination_number": 4.48, "oxygen_bond_angstrom": 1.834, "share_of_its_oxygens_on_Si": 0.07, "share_of_its_oxygens_on_Hf": 0.32}, "Zr": {"effective_coordination_number": 5.49, "oxygen_bond_angstrom": 2.087, "share_of_its_oxygens_on_Si": 0.12, "share_of_its_oxygens_on_Hf": 0.39}}, "Si_O_Si_bridges": 45, "oxygens_on_one_Si": 6, "O_O_bonds": 0}, "structure_from_the_learned_potentials": {"cell_angstrom": [10.5, 10.5, 32.0], "elements": "Si O Si O O O O O O Si O O Si O O O Si O O O Si O O O Si O O O O O Si O Si Si Si Si Si Si O O O O O Si Si O O O Si O O Si O Si Si O O Si O Si O O O O Si O O O O O Si O O O O Hf O O O O Hf O O Hf O Hf Hf O O O O O Hf O Hf O Hf O Hf Hf Hf O Hf O Hf O Hf O Hf O O Hf O O Hf O Hf O O O O O O Hf Hf Hf Hf O O O O Hf O O O O O O O O O Hf O O O O W O O O W O O O Zr O O O O O W W O Zr O O Zr O O W O O W O O O Zr O O O O Zr O O Zr O", "tags": "110101100111101110000000111110101111000111001001001010011001101110010001122221121222121211112112111212122211222112112211121112211222222211112212111111111111111111111111111111111111111111", "positions_angstrom": [[6.379, 1.09, 12.551], [1.081, 5.818, 16.098], [9.562, 9.841, 6.642], [0.234, 6.761, 11.762], [8.583, 8.67, 6.034], [7.289, 4.074, 13.78], [2.114, 1.212, 12.088], [3.155, 3.699, 8.197], [9.185, 4.072, 5.937], [4.014, 5.045, 11.574], [2.231, 10.24, 10.148], [0.224, 9.5, 11.589], [7.629, 7.415, 9.739], [2.905, 9.26, 7.93], [3.68, 8.095, 10.362], [5.705, 3.58, 9.606], [2.544, 8.827, 9.446], [1.441, 1.63, 7.633], [7.373, 2.01, 6.116], [2.531, 6.176, 7.647], [7.741, 3.559, 6.568], [5.068, 5.57, 7.927], [2.299, 7.861, 5.706], [6.284, 1.317, 8.388], [1.733, 10.158, 11.687], [1.601, 2.775, 9.975], [9.116, 7.9, 10.102], [8.303, 5.958, 12.394], [7.72, 1.127, 13.455], [8.574, 0.166, 7.659], [6.242, 8.565, 12.311], [7.752, 3.458, 8.224], [3.502, 7.785, 11.985], [7.205, 4.229, 9.562], [7.217, 4.733, 12.321], [5.622, 1.956, 9.746], [7.122, 0.737, 7.132], [2.515, 6.272, 6.029], [0.587, 4.054, 7.652], [2.543, 8.998, 12.52], [4.067, 1.658, 10.146], [3.666, 5.433, 10.047], [2.121, 0.061, 5.728], [1.067, 1.28, 6.064], [9.851, 6.103, 12.951], [4.037, 5.784, 5.552], [10.129, 0.573, 5.729], [1.194, 7.938, 9.649], [3.575, 5.255, 8.481], [0.416, 9.106, 7.154], [5.006, 4.004, 15.27], [7.108, 8.424, 6.733], [10.458, 4.717, 13.531], [5.492, 5.781, 6.366], [1.964, 9.177, 6.603], [5.818, 10.106, 12.364], [4.899, 7.825, 12.757], [1.657, 3.068, 8.369], [7.347, 8.009, 8.292], [2.793, 2.274, 10.988], [7.406, 5.826, 9.504], [6.373, 9.893, 6.573], [3.127, 6.218, 12.302], [3.37, 3.562, 11.847], [0.045, 8.044, 10.797], [0.985, 2.749, 5.355], [1.237, 5.369, 5.481], [7.795, 3.87, 11.044], [6.233, 7.219, 6.1], [6.572, 4.59, 6.04], [0.334, 4.105, 6.052], [2.35, 3.247, 14.455], [4.017, 1.464, 15.812], [2.309, 8.122, 24.825], [0.546, 3.188, 26.64], [4.058, 7.008, 25.112], [5.804, 5.602, 24.626], [7.611, 1.481, 22.91], [4.106, 1.459, 22.963], [7.562, 0.381, 26.577], [5.819, 10.491, 22.539], [4.054, 3.192, 26.638], [0.553, 0.379, 26.583], [4.052, 1.757, 25.113], [1.913, 8.348, 17.094], [0.558, 7.005, 25.118], [9.239, 5.346, 22.509], [7.55, 3.191, 26.636], [3.736, 3.25, 19.201], [9.324, 6.734, 21.072], [0.612, 9.429, 22.739], [0.455, 5.257, 18.515], [9.301, 4.341, 26.213], [7.496, 6.241, 16.006], [5.751, 5.334, 22.438], [2.297, 0.345, 24.628], [9.363, 0.053, 22.557], [9.229, 0.94, 16.991], [7.555, 2.669, 21.192], [2.3, 4.34, 26.213], [0.522, 7.949, 21.26], [5.802, 2.873, 24.818], [9.703, 1.008, 18.872], [4.051, 5.632, 26.579], [0.548, 1.755, 25.111], [4.065, 8.44, 26.64], [7.698, 8.098, 21.226], [0.516, 6.713, 22.982], [5.803, 4.342, 26.207], [7.558, 8.441, 26.638], [5.809, 8.125, 24.817], [4.045, 7.97, 21.216], [8.097, 2.465, 19.137], [9.301, 5.601, 24.632], [2.239, 5.37, 22.519], [8.042, 5.829, 18.651], [9.311, 9.593, 26.209], [9.312, 8.123, 24.825], [5.871, 3.89, 20.677], [3.966, 4.156, 22.417], [7.638, 9.458, 22.785], [0.563, 8.438, 26.645], [5.429, 6.379, 20.712], [4.166, 2.561, 21.181], [0.511, 2.778, 21.337], [7.554, 1.757, 25.107], [5.811, 9.59, 26.208], [7.428, 6.714, 22.842], [2.298, 6.804, 21.184], [5.806, 0.348, 24.626], [7.549, 5.633, 26.585], [7.558, 7.008, 25.112], [4.055, 0.381, 26.582], [2.299, 2.869, 24.828], [9.307, 0.348, 24.622], [2.295, 5.597, 24.63], [0.515, 4.196, 22.786], [2.31, 1.653, 21.096], [4.119, 6.679, 22.976], [3.981, 9.447, 22.697], [0.552, 5.63, 26.59], [2.31, 9.59, 26.214], [5.828, 1.37, 21.019], [9.3, 2.875, 24.82], [7.151, 8.7, 16.611], [9.397, 1.375, 20.99], [4.064, 2.652, 14.611], [9.618, 7.579, 17.018], [1.738, 3.353, 17.081], [7.347, 8.286, 13.412], [7.172, 7.297, 17.735], [9.274, 3.996, 20.881], [0.815, 7.676, 19.214], [5.138, 1.933, 13.255], [8.358, 8.0, 15.013], [0.325, 2.679, 19.132], [3.719, 8.181, 19.206], [3.069, 5.498, 18.306], [1.837, 4.214, 20.635], [2.255, 9.362, 20.767], [8.69, 1.152, 15.166], [0.7, 6.972, 17.466], [0.528, 1.484, 22.981], [7.106, 4.177, 15.784], [9.222, 4.031, 16.535], [5.61, 5.093, 11.994], [0.562, 3.953, 15.231], [10.088, 2.143, 14.704], [5.502, 6.771, 17.933], [2.079, 4.059, 18.668], [9.077, 9.906, 14.944], [6.643, 8.052, 10.833], [2.388, 9.344, 18.715], [0.725, 10.298, 18.867], [7.48, 4.179, 22.632], [7.266, 2.101, 15.794], [5.135, 4.969, 18.967], [9.888, 7.122, 14.191], [5.841, 8.99, 21.129], [6.557, 1.551, 11.009], [7.526, 8.298, 19.194], [9.085, 4.169, 18.569], [3.32, 0.194, 18.281], [6.259, 4.138, 17.68], [2.303, 0.128, 22.503], [9.357, 9.267, 20.918]]}, "structure_after_r2SCAN": {"cell_angstrom": [10.5, 10.5, 32.0], "elements": "Si O Si O O O O O O Si O O Si O O O Si O O O Si O O O Si O O O O O Si O Si Si Si Si Si Si O O O O O Si Si O O O Si O O Si O Si Si O O Si O Si O O O O Si O O O O O Si O O O O Hf O O O O Hf O O Hf O Hf Hf O O O O O Hf O Hf O Hf O Hf Hf Hf O Hf O Hf O Hf O Hf O O Hf O O Hf O Hf O O O O O O Hf Hf Hf Hf O O O O Hf O O O O O O O O O Hf O O O O W O O O W O O O Zr O O O O O W W O Zr O O Zr O O W O O W O O O Zr O O O O Zr O O Zr O", "tags": "110101100111101110000000111110101111000111001001001010011001101110010001122221121222121211112112111212122211222112112211121112211222222211112212111111111111111111111111111111111111111111", "positions_angstrom": [[6.305, 1.078, 12.502], [0.917, 5.791, 16.118], [9.562, 9.841, 6.642], [0.197, 6.835, 11.817], [8.583, 8.67, 6.034], [7.244, 4.099, 13.773], [2.106, 1.227, 12.084], [3.155, 3.699, 8.197], [9.185, 4.072, 5.937], [3.98, 5.06, 11.575], [2.213, 10.251, 10.141], [0.188, 9.551, 11.571], [7.608, 7.41, 9.739], [2.905, 9.26, 7.93], [3.64, 8.096, 10.366], [5.689, 3.588, 9.584], [2.515, 8.834, 9.443], [1.441, 1.63, 7.633], [7.373, 2.01, 6.116], [2.531, 6.176, 7.647], [7.741, 3.559, 6.568], [5.068, 5.57, 7.927], [2.299, 7.861, 5.706], [6.284, 1.317, 8.388], [1.704, 10.182, 11.675], [1.586, 2.796, 9.977], [9.08, 7.922, 10.121], [8.259, 5.978, 12.363], [7.646, 1.138, 13.398], [8.574, 0.166, 7.659], [6.181, 8.546, 12.291], [7.752, 3.458, 8.224], [3.446, 7.787, 11.986], [7.194, 4.227, 9.556], [7.177, 4.748, 12.31], [5.596, 1.967, 9.72], [7.122, 0.737, 7.132], [2.515, 6.272, 6.029], [0.587, 4.054, 7.652], [2.495, 9.009, 12.51], [4.04, 1.683, 10.127], [3.642, 5.433, 10.046], [2.121, 0.061, 5.728], [1.067, 1.28, 6.064], [9.782, 6.148, 12.967], [4.037, 5.784, 5.552], [10.129, 0.573, 5.729], [1.156, 7.961, 9.657], [3.575, 5.255, 8.481], [0.416, 9.106, 7.154], [4.877, 4.019, 15.133], [7.108, 8.424, 6.733], [10.382, 4.751, 13.525], [5.492, 5.781, 6.366], [1.964, 9.177, 6.603], [5.767, 10.09, 12.304], [4.837, 7.826, 12.765], [1.657, 3.068, 8.369], [7.347, 8.009, 8.292], [2.777, 2.29, 10.983], [7.406, 5.821, 9.493], [6.373, 9.893, 6.573], [3.073, 6.22, 12.298], [3.351, 3.569, 11.865], [0.008, 8.083, 10.808], [0.985, 2.749, 5.355], [1.237, 5.369, 5.481], [7.756, 3.871, 11.048], [6.233, 7.219, 6.1], [6.572, 4.59, 6.04], [0.334, 4.105, 6.052], [2.216, 3.244, 14.418], [3.936, 1.495, 15.74], [2.084, 7.942, 24.825], [0.321, 3.008, 26.64], [3.833, 6.828, 25.112], [5.578, 5.421, 24.626], [7.402, 1.328, 22.89], [3.892, 1.313, 22.951], [7.337, 0.201, 26.577], [5.599, 10.355, 22.536], [3.829, 3.012, 26.638], [0.327, 0.199, 26.583], [3.827, 1.577, 25.113], [1.717, 8.328, 17.106], [0.333, 6.825, 25.118], [9.032, 5.195, 22.51], [7.325, 3.011, 26.636], [3.516, 3.146, 19.203], [9.104, 6.589, 21.083], [0.39, 9.284, 22.764], [0.286, 5.19, 18.524], [9.075, 4.161, 26.213], [7.306, 6.229, 15.997], [5.538, 5.183, 22.434], [2.071, 0.165, 24.628], [9.13, -0.085, 22.546], [9.137, 0.985, 16.932], [7.345, 2.538, 21.163], [2.075, 4.16, 26.213], [0.297, 7.823, 21.281], [5.577, 2.692, 24.818], [9.512, 0.973, 18.818], [3.825, 5.452, 26.579], [0.323, 1.574, 25.111], [3.839, 8.26, 26.64], [7.468, 7.95, 21.258], [0.294, 6.551, 22.981], [5.578, 4.162, 26.207], [7.332, 8.261, 26.638], [5.583, 7.945, 24.816], [3.826, 7.845, 21.222], [7.917, 2.423, 19.105], [9.076, 5.421, 24.632], [2.027, 5.228, 22.516], [7.806, 5.738, 18.621], [9.086, 9.413, 26.209], [9.086, 7.942, 24.825], [5.662, 3.763, 20.657], [3.757, 4.009, 22.408], [7.409, 9.305, 22.81], [0.338, 8.258, 26.645], [5.225, 6.258, 20.717], [3.958, 2.426, 21.171], [0.299, 2.648, 21.344], [7.328, 1.577, 25.107], [5.586, 9.41, 26.208], [7.205, 6.549, 22.854], [2.083, 6.688, 21.206], [5.58, 0.168, 24.626], [7.324, 5.453, 26.585], [7.333, 6.828, 25.112], [3.83, 0.201, 26.582], [2.074, 2.689, 24.828], [9.081, 0.168, 24.622], [2.069, 5.416, 24.63], [0.309, 4.038, 22.807], [2.095, 1.535, 21.102], [3.907, 6.523, 22.975], [3.751, 9.305, 22.697], [0.327, 5.45, 26.59], [2.084, 9.41, 26.214], [5.616, 1.241, 21.011], [9.075, 2.695, 24.82], [6.978, 8.665, 16.644], [9.183, 1.245, 20.956], [3.943, 2.651, 14.507], [9.438, 7.537, 17.033], [1.576, 3.299, 17.068], [7.269, 8.267, 13.408], [6.954, 7.246, 17.748], [9.081, 3.873, 20.89], [0.614, 7.588, 19.228], [5.059, 1.907, 13.19], [8.216, 7.984, 15.047], [0.162, 2.614, 19.115], [3.504, 8.141, 19.227], [2.894, 5.418, 18.346], [1.626, 4.106, 20.65], [2.001, 9.257, 20.785], [8.566, 1.168, 15.111], [0.53, 6.941, 17.471], [0.294, 1.336, 22.971], [6.956, 4.172, 15.762], [9.059, 4.028, 16.54], [5.575, 5.112, 11.98], [0.443, 3.925, 15.202], [9.984, 2.141, 14.647], [5.286, 6.718, 17.939], [1.883, 3.973, 18.675], [8.893, 9.903, 14.964], [6.591, 8.009, 10.826], [2.17, 9.302, 18.747], [0.496, 10.216, 18.893], [7.264, 4.018, 22.617], [7.145, 2.101, 15.748], [4.94, 4.878, 18.95], [9.768, 7.13, 14.238], [5.622, 8.864, 21.146], [6.524, 1.554, 10.977], [7.309, 8.202, 19.229], [8.929, 4.127, 18.563], [3.103, 0.162, 18.348], [5.999, 4.067, 17.612], [2.074, -0.004, 22.502], [9.127, 9.105, 20.962]]}, "run_times": ["melt and quench of 2 cells with the learned potential PET-MAD, 64 runs (186 atoms): 4,592 to 6,851 s each on 4 vCPUs (AMD EPYC).", "r²SCAN relaxation, 128 runs (186 atoms): 148 to 1,033 s each on 16 vCPUs (AMD EPYC, Intel Xeon).", "HSE06 single point, 4 runs (186 atoms): 611 to 1,264 s each on 16 vCPUs (AMD EPYC, Intel Xeon)."]}